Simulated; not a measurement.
{"formula": "BaLaAgS3", "space_group": "C2/m", "property": "spin–orbit splittings at the band edges", "method": {"name": "r²SCAN with spin–orbit coupling", "program": "dft", "known_error": "In our tests on 11 semiconductors with no atom heavier than tellurium, r²SCAN's split-off energies were typically 5% under the measured ones (in Carrier and Wei, arXiv:cond-mat/0403409), while its gaps are usually too narrow, and its spin splittings have had only one test against measurement (Sakano et al., arXiv:1205.3005)."}, "notes": ["The bands, and so the gap, were made self-consistent with spin–orbit coupling, with no atom moved.", "The crystal has an inversion, which with time reversal keeps every level twofold, so no band's spins are split.", "Coordinates of k are in the reciprocal axes of the conventional cell.", "The remaining notes are on the crystal's structure and ground state.", "r²SCAN+rVV10 puts Cu's and Ag's filled d levels too high, so such a compound's gap is typically 0.6 to 1.1 eV too narrow, and can close."], "caution": "The crystal's structure or ground state is in some doubt; see the notes after the results.", "structure": {"cell": {"a": 18.021, "b": 4.197, "c": 8.59, "beta": 103.97}, "sites": [["Ag", "4i", 0.0199, 0, 0.7086], ["Ba", "4i", 0.3678, 0, 0.9305], ["La", "4i", 0.3367, 0, 0.4135], ["S", "2a", 0, 0, 0], ["S", "2d", 0, 0.5, 0.5], ["S", "4i", 0.1717, 0, 0.3603], ["S", "4i", 0.1756, 0, 0.8189]], "relaxed_in": "r²SCAN+rVV10", "starting_structure": "a calculated one from the Open Quantum Materials Database"}, "values": {"r²SCAN_gap_without_the_coupling_eV": 1.48, "r²SCAN_gap_with_the_coupling_eV": 1.46, "valence_top_at": "Γ", "conduction_bottom_at": "zone-boundary point k = (1, 0, 0)", "valence_spin_splitting_meV": 0, "valence_spin_splitting_coefficient_α_eV_Å": 0, "conduction_spin_splitting_meV": 0, "conduction_spin_splitting_coefficient_α_eV_Å": 0}, "ground_state": {"method": "r²SCAN+rVV10", "program": "dft", "energy_above_hull_meV_per_atom": 37, "magnetic_order": "none"}, "notes_on_the_results": {"notes": ["Without the coupling, neither edge is a threefold level that lies clear of the other bands, so no split-off energy is given.", "The remaining notes are on the crystal's structure and ground state.", "The crystal lies 37 meV per atom above another structure of this formula, one from OQMD in space group Pnma."]}, "run_times": {"this_property": ["r²SCAN single point, 2 runs (12 atoms): 10 s (36 k-points) and 19 s (135 k-points) on 4 vCPUs (AMD EPYC).", "r²SCAN single point with band energies (12 atoms, 36 k-points, bands at 65 k-points): 10 s on 16 vCPUs (AMD EPYC).", "r²SCAN single point with band energies (12 atoms, 36 k-points, bands at 11 k-points): 12 s on 4 vCPUs (AMD EPYC).", "r²SCAN+SOC single point with band energies (12 atoms, 36 k-points, with a search for the band edges over many further k-points): 17 s on 16 vCPUs (AMD EPYC).", "Together these used 9.9 vCPU-minutes."]}}